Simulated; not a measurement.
{"formula": "V6IrGa", "space_group": "Amm2", "property": "plasma frequency and Fermi velocity", "method": {"name": "r²SCAN", "program": "The DFT code and BoltzTraP2 26.3.1", "known_error": "In our tests on 28 metals, its plasma frequencies missed the measured ones by 13% in the median and were mostly too high, most of all in the magnets Fe and FeSn, at 1.7 and 2.6 times the measured."}, "notes": ["BoltzTraP2 interpolated the bands from 808 irreducible k-points. The sums over the Fermi surface are at 300 K, without spin–orbit coupling. The plasma frequency is Drude's, unscreened. All electrons are taken to have one mean free path λ, which isn't calculated. Correlations that make electrons heavier are left out."], "caution": "The crystal's structure or ground state is in some doubt; see the notes after the results.", "structure": {"cell": {"a": 4.228, "b": 5.954, "c": 8.491}, "sites": [["V", "2a", 0, 0, 0], ["V", "2b", 0.5, 0, 0.2584], ["V", "4d", 0, 0.2395, 0.2525], ["V", "4e", 0.5, 0.2424, 0.0122], ["Ir", "2a", 0, 0, 0.5094], ["Ga", "2b", 0.5, 0, 0.7645]], "relaxed_in": "r²SCAN", "starting_structure": "a calculated one from the Alexandria database"}, "values": {"plasma_frequency_eV": 2.53, "rms_fermi_velocity_1e5_m_per_s": 3.05, "resistivity_times_mean_free_path_1e-16_ohm_m2": 26.3, "lowest_plasma_frequency_eV": 2.01, "highest_plasma_frequency_eV": 2.81, "resistivity_times_mean_free_path_along_best_axis_1e-16_ohm_m2": 21.7, "resistivity_times_mean_free_path_along_worst_axis_1e-16_ohm_m2": 37.5}, "ground_state": {"method": "r²SCAN", "program": "dft", "energy_above_hull_meV_per_atom": 85, "magnetic_order": "none"}, "notes_on_the_results": {"notes": ["The plasma frequency is 2.81 eV along c, 2.70 along b and 2.01 along a, with a root mean square of 2.53. On their own k-mesh, these sums have 0.35 states per eV and atom at the Fermi level.", "The resistivity times λ is 21.7 × 10⁻¹⁶ Ω m² along c, 24.2 along b and 37.5 along a, with a harmonic mean of 26.3.", "The remaining notes are on the crystal's structure and ground state.", "Another structure of this formula, one from OQMD in space group Pm-3, lies 72 meV per atom below the crystal."]}, "run_times": {"this_property": ["r²SCAN single point with band energies (8 atoms, 420 k-points, bands at 120 k-points): 41 s on 4 vCPUs (Intel Xeon).", "r²SCAN single point with band energies, 4 runs (8 atoms, 420 k-points): from 12 s (bands at 324 k-points) to 40 s (bands at 808 k-points) on 16 vCPUs, summing to 97 s.", "BoltzTraP2, band interpolation and Boltzmann transport, 3 runs (8 atoms, 10 bands): from 4 s (120 irreducible k-points) to 6 s (808 irreducible k-points) on 4 vCPUs (AMD EPYC), summing to 14 s.", "Together these used 30 vCPU-minutes."]}}